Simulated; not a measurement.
{"formula": "MgCdTe2", "space_group": "R3m", "property": "infrared spectrum", "method": {"name": "r²SCAN+rVV10, from the harmonic vibrations at Γ and the Born charges, with the response to a field in r²SCAN", "program": "dft", "known_error": "In our tests of r²SCAN on 200 measured infrared and Raman lines of 41 crystals, half of the frequencies were within 1.6% and nine in ten within 7%, soft ones worst, but no intensity was compared with a measurement."}, "notes": ["By symmetry, the optical modes are 3A1 + 3E, seen in both Raman and infrared spectra.", "The lines are at their harmonic, transverse frequencies. Stability away from Γ wasn't calculated. Intensities are areas, averaged over directions and for a mole of the formula as it's written. A relative one has the largest as 100. Brackets give the direction of the field that is absorbed. Only the main shares of the kinetic energy are given. A line with no motion named may still stretch bonds.", "The values leave out spin–orbit coupling.", "The remaining notes are on the crystal's structure and ground state.", "The gap in r²SCAN+rVV10 is typically 20 to 30% too narrow, by our tests.", "With spin–orbit coupling a gap in r²SCAN+rVV10 is usually too narrow, so it needn't be nearer the real one than the gap without."], "values": {"infrared_active_lines": 6, "strongest_line_cm-1": 244, "its_intensity_km_per_mol": 343, "total_intensity_km_per_mol": 764, "highest_polar_longitudinal_frequency_cm-1": 279, "lines": [{"frequency_cm-1": 33, "symmetry": "E (⊥ c)", "relative_intensity": 0, "raman_active": true, "kinetic_energy": "Te 69%, Cd 22%"}, {"frequency_cm-1": 117, "symmetry": "A1 (∥ c)", "relative_intensity": 2, "raman_active": true, "kinetic_energy": "Te 76%, Cd 21%"}, {"frequency_cm-1": 141, "symmetry": "E (⊥ c)", "relative_intensity": 44, "raman_active": true, "kinetic_energy": "Te 50%, Cd 50%", "motion": "stretches Cd–Te"}, {"frequency_cm-1": 142, "symmetry": "A1 (∥ c)", "relative_intensity": 19, "raman_active": true, "kinetic_energy": "Te 50%, Cd 50%", "motion": "stretches Cd–Te"}, {"frequency_cm-1": 244, "symmetry": "E (⊥ c)", "relative_intensity": 100, "raman_active": true, "kinetic_energy": "Mg 84%, Te 16%", "motion": "stretches Mg–Te"}, {"frequency_cm-1": 254, "symmetry": "A1 (∥ c)", "relative_intensity": 58, "raman_active": true, "kinetic_energy": "Mg 91%", "motion": "stretches Mg–Te"}]}, "structure": {"cell": {"a": 4.585, "c": 22.402}, "sites": [["Mg", "3a", 0, 0, 0], ["Cd", "3a", 0, 0, 0.4986], ["Te", "3a", 0, 0, 0.3725], ["Te", "3a", 0, 0, 0.8756]], "relaxed_in": "r²SCAN+rVV10", "starting_structure": "a calculated one from the Alexandria database"}, "ground_state": {"method": "r²SCAN+rVV10", "program": "dft", "energy_above_hull_meV_per_atom": 2, "magnetic_order": "none"}, "notes_on_the_results": {"notes": ["The Born charges, as means over directions and each element's atoms, are 1.94 for Mg, 2.15 for Cd and −2.04 for Te."]}, "run_times": {"this_property": ["r²SCAN+rVV10 finite-difference Γ-point phonons with their ground state (4 atoms, 108 k-points): 57 s on 16 vCPUs (AMD EPYC).", "r²SCAN DFPT permittivity and Born charges with their ground state (4 atoms, 108 k-points, 600-point k-mesh for the field's response in a reduced basis): 6.3 min on 4 vCPUs (AMD EPYC).", "Together these used 40 vCPU-minutes."]}}